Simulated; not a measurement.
{"series": "NiCl2* + SiI3* → NiCl* + SiClI3*, on the clean faces of conductors", "what_changes": "the face", "about": "These values are gathered from the members' own records, and the series may have further members that aren't given here. A pair of members is compared in the methods that have both. The methods disagree on it if two put it in opposite orders, each by more than any stated margin, and it's otherwise too close to tell if one is within that margin. Signs are counted likewise. A percentage is null where the mean size is within the margin. Agreement between methods doesn't show that they're right.", "quantities": [{"quantity": "the barrier, as the rise from the reactants to the highest of them, the top and the products, in eV", "methods_and_checks": ["Plane-wave PAW DFT. rev-vdW-DF2 made the structures and vibrations, from starts that learned potentials proposed, and r²SCAN+rVV10, optB88-vdW and RPBE are single points on those structures. optB88-vdW is close kin to rev-vdW-DF2, so their agreement shows little, and RPBE has no dispersion, so it binds large fragments too weakly. A star marks what is adsorbed. Each fragment is alone in its cell on a clean face, where a film that grows is crowded and rough. Energies are electronic, with no zero-point energy unless they say so. Against 15 barriers of small molecules on Ru, Rh, Ir and NiAl, derived from measurements (three are those of functionals that match molecular beams, one of them RPBE), the mean absolute error was 0.41 eV (46% of the mean size) in rev-vdW-DF2, 0.50 (55%) in r²SCAN+rVV10, 0.35 (39%) in optB88-vdW and 0.16 (18%) in RPBE. On average rev-vdW-DF2 put the 7 from the gas 0.56 eV (77%) too low, the 5 splittings on the surface 0.29 eV (31%) too low and the 3 recombinations 0.28 eV (22%) too high. In rev-vdW-DF2, 29 differences between them of over 0.2 eV (0.87 on average) were 58% off, and 86% had the right sign. So rev-vdW-DF2 missed our pass mark (0.2 eV and 25%, with differences under 50% off and 85% right in sign). RPBE met it. Trends between faces are barely tested. No measured case had a halogen, a precursor or a large ligand, or was on Mo or a silicide. In all 26 whole reactions that were checked against tabulated enthalpies (of metal halides, carbonyls and RuO₄), all four methods put the way from the gaseous precursor to the film too far uphill, by a mean 1.6 to 1.9 eV a molecule (47% to 57% of the mean size). Their spread doesn't show this error, and how it's shared among the steps is unknown."], "members": [{"member": "NiSi(010)", "note": "Further bonds part past its top. ", "rev-vdW-DF2": 0.27, "r²SCAN+rVV10": 0.28, "optB88-vdW": 0.23, "RPBE": 0.46}, {"member": "NiSi(111)", "note": "Further bonds part past its top. SiClI3* is taken as it lands from the gas, with no full bond from its Si to the slab. A form with one may be much lower, and may be the one in which it lands on another face.", "rev-vdW-DF2": 1.02, "r²SCAN+rVV10": 1.12, "optB88-vdW": 0.95, "RPBE": 0.59}, {"member": "NiSi₂(111)", "note": "On the lowest proposed path DFT couldn't converge this step's saddle, so the barrier is only an estimate, which may be too high or too low. SiClI3* is taken as it lands from the gas, with no full bond from its Si to the slab. A form with one may be much lower, and may be the one in which it lands on another face.", "rev-vdW-DF2": 0.34, "r²SCAN+rVV10": 0.22, "optB88-vdW": 0.42, "RPBE": 0.35}, {"member": "δ-Ni₂Si(100)", "note": "On the lowest proposed path DFT couldn't converge this step's saddle, so the barrier is only an estimate, which may be too high or too low. Further bonds part past its top. SiClI3* is taken as it lands from the gas, with no full bond from its Si to the slab. A form with one may be much lower, and may be the one in which it lands on another face. ", "rev-vdW-DF2": 1.29, "r²SCAN+rVV10": 1.35, "optB88-vdW": 1.19, "RPBE": 1.32}], "agreement": {"margin": 0.05, "all methods but RPBE": {"on_each_member's_sign": {"agree": 4, "disagree": 0}, "on_each_pair's_order": {"agree": 5, "disagree": 1}}, "all methods": {"on_each_member's_sign": {"agree": 4, "disagree": 0}, "on_each_pair's_order": {"agree": 5, "disagree": 1}}, "r²SCAN+rVV10 against rev-vdW-DF2": {"on_each_member's_sign": {"agree": 4, "disagree": 0}, "on_each_pair's_order": {"agree": 5, "disagree": 1}, "mean_difference": 0.0125, "mean_absolute_difference_as_percent_of_the_mean_size": 9.9, "mean_absolute_difference_in_changes_between_members_as_percent_of_their_mean_size": 19.0}, "optB88-vdW against rev-vdW-DF2": {"on_each_member's_sign": {"agree": 4, "disagree": 0}, "on_each_pair's_order": {"agree": 6, "disagree": 0}, "mean_difference": -0.0325, "mean_absolute_difference_as_percent_of_the_mean_size": 9.9, "mean_absolute_difference_in_changes_between_members_as_percent_of_their_mean_size": 15.2}, "RPBE against rev-vdW-DF2": {"on_each_member's_sign": {"agree": 4, "disagree": 0}, "on_each_pair's_order": {"agree": 5, "disagree": 1}, "mean_difference": -0.05, "mean_absolute_difference_as_percent_of_the_mean_size": 22.6, "mean_absolute_difference_in_changes_between_members_as_percent_of_their_mean_size": 50.3}}}, {"quantity": "the reaction's energy, in eV", "methods_and_checks": ["Plane-wave PAW DFT. rev-vdW-DF2 made the structures and vibrations, from starts that learned potentials proposed, and r²SCAN+rVV10, optB88-vdW and RPBE are single points on those structures. optB88-vdW is close kin to rev-vdW-DF2, so their agreement shows little, and RPBE has no dispersion, so it binds large fragments too weakly. A star marks what is adsorbed. Each fragment is alone in its cell on a clean face, where a film that grows is crowded and rough. Energies are electronic, with no zero-point energy unless they say so. Against 9 binding energies of H, O and small molecules on Ru, Rh and Ir, derived from measurements, the mean absolute error was 0.33 eV (29% of the mean size) in rev-vdW-DF2, 0.49 (43%) in r²SCAN+rVV10, 0.33 (29%) in optB88-vdW and 0.29 (25%) in RPBE. In rev-vdW-DF2, all of them were too strong. RPBE's error is mostly that of NH₃ and two alkanes, which it binds too weakly or not at all. In rev-vdW-DF2, 7 differences between them of over 0.2 eV (0.61 on average) were 25% off, and 100% had the right sign. So rev-vdW-DF2 missed our pass mark (0.2 eV and 25%, with differences under 50% off and 85% right in sign). Trends between faces are barely tested. No measured case had a halogen, a precursor or a large ligand, or was on Mo or a compound. In all 26 whole reactions that were checked against tabulated enthalpies (of metal halides, carbonyls and RuO₄), all four methods put the way from the gaseous precursor to the film too far uphill, by a mean 1.6 to 1.9 eV a molecule (47% to 57% of the mean size). Their spread doesn't show this error, and how it's shared among the steps is unknown."], "members": [{"member": "NiSi(111)", "note": "SiClI3* is taken as it lands from the gas, with no full bond from its Si to the slab. A form with one may be much lower, and may be the one in which it lands on another face.", "rev-vdW-DF2": 1.02, "r²SCAN+rVV10": 1.12, "optB88-vdW": 0.95, "RPBE": 0.59}, {"member": "NiSi₂(111)", "note": "SiClI3* is taken as it lands from the gas, with no full bond from its Si to the slab. A form with one may be much lower, and may be the one in which it lands on another face.", "rev-vdW-DF2": 0.34, "r²SCAN+rVV10": 0.22, "optB88-vdW": 0.42, "RPBE": 0.1}, {"member": "δ-Ni₂Si(100)", "note": "SiClI3* is taken as it lands from the gas, with no full bond from its Si to the slab. A form with one may be much lower, and may be the one in which it lands on another face.", "rev-vdW-DF2": 1.29, "r²SCAN+rVV10": 1.35, "optB88-vdW": 1.19, "RPBE": 1.16}], "agreement": {"margin": 0.05, "all methods but RPBE": {"on_each_member's_sign": {"agree": 3, "disagree": 0}, "on_each_pair's_order": {"agree": 3, "disagree": 0}}, "all methods": {"on_each_member's_sign": {"agree": 3, "disagree": 0}, "on_each_pair's_order": {"agree": 3, "disagree": 0}}, "r²SCAN+rVV10 against rev-vdW-DF2": {"on_each_member's_sign": {"agree": 3, "disagree": 0}, "on_each_pair's_order": {"agree": 3, "disagree": 0}, "mean_difference": 0.0133, "mean_absolute_difference_as_percent_of_the_mean_size": 10.6, "mean_absolute_difference_in_changes_between_members_as_percent_of_their_mean_size": 23.2}, "optB88-vdW against rev-vdW-DF2": {"on_each_member's_sign": {"agree": 3, "disagree": 0}, "on_each_pair's_order": {"agree": 3, "disagree": 0}, "mean_difference": -0.03, "mean_absolute_difference_as_percent_of_the_mean_size": 9.4, "mean_absolute_difference_in_changes_between_members_as_percent_of_their_mean_size": 18.9}, "RPBE against rev-vdW-DF2": {"on_each_member's_sign": {"agree": 3, "disagree": 0}, "on_each_pair's_order": {"agree": 3, "disagree": 0}, "mean_difference": -0.267, "mean_absolute_difference_as_percent_of_the_mean_size": 30.2, "mean_absolute_difference_in_changes_between_members_as_percent_of_their_mean_size": 31.6}}}]}